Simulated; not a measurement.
{"formula": "GeAsSe", "space_group": "Pnna", "property": "refractive index and optical absorption", "method": {"name": "r²SCAN+rVV10 by independent particles, moved to HSE06's gap, without excitons, local fields, phonons or spin–orbit coupling", "program": "dft", "known_error": "In our tests on 54 crystals with direct gaps over 1.2 eV, it missed the refractive index measured below the gap by 3% on average, while Abbe numbers were about a quarter too high, and absorption near the edge was often only half the measured."}, "notes": ["Local fields would lower the index and the absorption most for light polarised perpendicular to its layers. In our tests on four layered semiconductors, that index less the one within the layers was 0.2 to 0.6 too high, so a large birefringence may be half the real one, and a small one many times too small or of the wrong sign.", "The onsets share the error of HSE06's gap. In our tests on 150 semiconductors to which it gave 1 to 4 eV, HSE06 missed the measured gap by 0.3 eV on average, and was up to about 1 eV too narrow in ionic ones.", "Coordinates of k are in the reciprocal axes of the conventional cell.", "The remaining notes are on the crystal's structure and ground state.", "The gap in r²SCAN+rVV10 is typically 20 to 30% too narrow, by our tests."], "values": {"refractive_index_at_long_wavelengths": 2.98, "electronic_permittivity": 8.89, "refractive_index_at_589_nm": 3.39, "refractive_index_at_589_nm_by_polarisation": {"along a": 3.43, "along b": 3.43, "along c": 3.32}, "birefringence_at_long_wavelengths": 0.111, "birefringence_at_589_nm": 0.114, "abbe_number": null, "onset_of_direct_absorption_at_1_per_μm_eV": 2.43, "onset_above_band_gap_eV": 0.16, "onset_of_direct_absorption_at_10_per_μm_eV": 2.59, "direct_absorption_at_589_nm_per_μm": 0, "efficiency_of_an_ideal_solar_cell_0.5_μm_thick_by_direct_absorption_percent": 13.1}, "structure": {"cell": {"a": 5.085, "b": 10.188, "c": 11.907}, "sites": [["Ge", "4c", 0.25, 0, 0.2343], ["Ge", "4d", 0.7052, 0.25, 0.25], ["As", "8e", 0.0785, 0.5855, 0.8688], ["Se", "8e", 0.0716, 0.6566, 0.39]], "relaxed_in": "r²SCAN+rVV10", "starting_structure": "a measured one from the Crystallography Open Database"}, "ground_state": {"method": "r²SCAN+rVV10", "program": "dft", "energy_above_hull_meV_per_atom": 0, "magnetic_order": "none"}, "notes_on_the_results": {"notes": ["Every transition is moved up by 0.48 eV, which makes the least direct gap 2.37 eV, as in HSE06. The band gap in HSE06 is 2.27 eV, and without phonons nothing is absorbed between the two.", "The transition across r²SCAN+rVV10's least direct gap, at a point near k = (0.3, 0.35, 0.5), is weak: its Kane energy 2|p|²/m is 0.16 eV, as a mean over polarisations (0.00 along a, 0.00 along b and 0.49 along c). The first transition at that point whose mean Kane energy is 1 eV or more lies 0.30 eV higher.", "The polarisations' onsets lie close together: their spread, from where one reaches 1 per μm to where all do, is 0.04 eV.", "Up to 9 eV, the mean ε₂, smoothed, has peaks of 13 at 3.8 eV and 14 at 5.4 eV.", "The mean index rises by 0.6213 from 656 to 486 nm, for an Abbe number of 3.9, which doesn't count, since the crystal absorbs at or near those wavelengths.", "Sunlight (AM1.5G) offers 9.5 mA/cm² above the band gap of 2.27 eV, of which a film 500 nm thick on a mirror, with no reflection at its front, absorbs 7.3. With only the radiative loss of a perfect absorber with that gap, a film's efficiency would be 13.1%."]}, "run_times": {"this_property": ["HSE06 single point with band energies (24 atoms, 20 k-points, bands at 6 k-points): 6.1 min on 32 vCPUs (AMD EPYC).", "r²SCAN+rVV10 single point with independent-particle optics, 2 runs (24 atoms, 36 k-points): 20 s (1 k-point for the optics, 42 empty bands) and 15 min (112 empty bands) on 16 vCPUs (AMD EPYC).", "Together these used 7.4 vCPU-hours."]}}